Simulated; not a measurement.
{"formula": "Ca2LaGeS4Cl3", "space_group": "Cmc2_1", "property": "Bader charges", "method": {"name": "r²SCAN, with Bader's analysis of the density", "program": "our DFT code", "known_error": "In our tests on over 100 crystals, our DFT code's and VASP's mean charges of an element differed by 0.01 e in the median, and by about 0.3 e at most, in perchlorates, where our DFT code's match a calculation with all the electrons."}, "notes": ["A Bader charge is not an oxidation state: in a salt it's usually smaller, and in an alloy it also counts how the atoms share the space.", "Our own script averages the atoms' charges, and gives any maximum of the density on a bond between two like atoms of a non-metal or metalloid to those atoms.", "The remaining notes are on the crystal's structure and ground state.", "The gap in r²SCAN is typically 20 to 30% too narrow, by our tests."], "structure": {"cell": {"a": 9.405, "b": 17.406, "c": 6.357}, "sites": [["Ca", "8b", 0.2137, 0.0811, 0], ["La", "4a", 0, 0.3074, 0.0074], ["Ge", "4a", 0, 0.1578, 0.5753], ["S", "4a", 0, 0.0396, 0.7027], ["S", "4a", 0, 0.1629, 0.2254], ["S", "8b", 0.1857, 0.216, 0.7228], ["Cl", "4a", 0, 0.3761, 0.4184], ["Cl", "8b", 0.1792, 0.437, 0.8977]], "relaxed_in": "r²SCAN", "starting_structure": "a calculated one from the Materials Project"}, "values": {"mean_charges_e": {"Ca": 1.58, "La": 2.05, "Ge": 1.45, "S": -1.07, "Cl": -0.79}, "mean_basin_volumes_Å3": {"Ca": 13.4, "La": 20.7, "Ge": 12.2, "S": 28.0, "Cl": 29.4}}, "ground_state": {"method": "r²SCAN", "program": "our DFT code", "energy_above_hull_meV_per_atom": 0, "magnetic_order": "none"}, "run_times": {"this_property": ["Our DFT code, r²SCAN single point with Bader charges (22 atoms, 80 k-points): 22 s on 16 vCPUs (Intel Xeon)."]}}